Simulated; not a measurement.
{"formula": "La4Cu4O4Se3S", "space_group": "P4mm", "property": "dielectric response", "method": {"name": "r²SCAN perturbation theory, at 0 K", "program": "dft"}, "notes": ["Our six compounds of Cu had electronic permittivities 15 to 38% too high.", "The indices and the reflectance, at normal incidence, hold well below the gap and above the vibrations, and the polarisability is by Clausius and Mossotti's relation. A single permittivity is a mean over directions, and the single index and the reflectance follow from the mean electronic permittivity. The principal indices are listed lowest first, and the birefringence is their spread.", "Tensors have x along a and y in the plane of a and b, and a Born tensor is that of the atom at its site's listed position, with a row for each direction of the field. An element's sites are numbered in the structure's order.", "The listed frequencies are harmonic, at Γ and transverse, with each degenerate set given once. Stability away from Γ wasn't calculated.", "The static permittivity is for a cell that keeps its shape, so it leaves out any part from a piezoelectric strain.", "The remaining notes are on the crystal's structure and ground state.", "r²SCAN puts Cu's and Ag's filled d levels too high, so such a compound's gap is typically 0.6 to 1.1 eV too narrow, and can close."], "caution": "Some of these results are doubtful; see the notes after them.", "structure": {"cell": {"a": 5.717, "c": 8.737}, "sites": [["La", "1a", 0, 0, 0.0003], ["La", "1b", 0.5, 0.5, 0.0017], ["La", "2c", 0.5, 0, 0.2855], ["Cu", "4d", 0.2642, 0.2642, 0.634], ["O", "4d", 0.2501, 0.2501, 0.1433], ["Se", "1a", 0, 0, 0.4802], ["Se", "2c", 0.5, 0, 0.806], ["S", "1b", 0.5, 0.5, 0.4736]], "relaxed_in": "r²SCAN", "starting_structure": "a calculated one from the Materials Project"}, "values": {"static_permittivity": 20.1, "electronic_permittivity": 7.01, "ionic_permittivity": 13.1, "refractive_index": 2.65, "principal_refractive_indices": [2.508, 2.715, 2.715], "birefringence": 0.207, "reflectance_below_the_gap": 0.204, "electronic_polarisability_Å3_per_formula_unit": 45.5, "static_permittivity_tensor": [[21.8, 0, 0], [0, 21.8, 0], [0, 0, 16.7]], "electronic_permittivity_tensor": [[7.37, 0, 0], [0, 7.37, 0], [0, 0, 6.29]], "born_charges_e": [{"site": "La1", "mean": 4.63, "tensor": [[4.55, 0, 0], [0, 4.55, 0], [0, 0, 4.79]]}, {"site": "La2", "mean": 4.68, "tensor": [[4.63, 0, 0], [0, 4.63, 0], [0, 0, 4.78]]}, {"site": "La3", "mean": 4.7, "tensor": [[4.68, 0, 0], [0, 4.53, 0], [0, 0, 4.9]]}, {"site": "Cu", "mean": 0.82, "tensor": [[1.03, -0.01, 0.01], [-0.01, 1.03, 0.01], [0.02, 0.02, 0.41]]}, {"site": "O", "mean": -3.25, "tensor": [[-3.13, 0, 0.01], [0, -3.13, 0.01], [0.03, 0.03, -3.5]]}, {"site": "Se1", "mean": -2.24, "tensor": [[-2.51, 0, 0], [0, -2.51, 0], [0, 0, -1.7]]}, {"site": "Se2", "mean": -2.25, "tensor": [[-2.47, 0, 0], [0, -2.52, 0], [0, 0, -1.75]]}, {"site": "S", "mean": -2.26, "tensor": [[-2.5, 0, 0], [0, -2.5, 0], [0, 0, -1.79]]}], "infrared_active_frequencies_cm-1": [63, 64, 72, 83, 93, 114, 120, 120, 126, 137, 157, 165, 168, 201, 205, 230, 253, 292, 304, 440, 448, 531], "permittivity_that_each_adds": [0.99, 0.0, 0.15, 0.03, 1.24, 2.84, 0.01, 1.71, 0.0, 1.08, 0.03, 0.12, 0.01, 0.01, 0.0, 0.36, 0.16, 0.02, 3.43, 0.0, 0.92, 0.0], "other_optical_frequencies_cm-1": [74, 78, 81, 95, 128, 172, 279, 279, 303, 531], "highest_polar_longitudinal_frequency_cm-1": 545}, "ground_state": {"method": "r²SCAN", "program": "dft", "energy_above_hull_meV_per_atom": 0, "magnetic_order": "none"}, "notes_on_the_results": {"notes": ["The k-mesh may be coarse for the vibrations. It wasn't refined further, since a small error in their forces would change the static permittivity by under 4%.", "Of the 13.1 that the ions add to the mean permittivity, 3.43 comes from the vibration at 304 cm⁻¹ (kinetic energy 91% O), 2.84 from that at 114 cm⁻¹ (40% La, 39% Se and 19% Cu) and 1.71 from that at 120 cm⁻¹ (61% La and 29% Se). The lowest vibration that adds 0.1 or more is at 63 cm⁻¹ (53% Cu and 36% La), and adds 0.99. The polar vibrations' mean frequency, weighted by what each adds and taken over inverse squares, is 122 cm⁻¹.", "The lowest optical vibration's kinetic energy is 53% Cu and 36% La, and the highest one's 99% O."], "on_the_method": {"known_error": "In our tests against measurements, in r²SCAN, electronic permittivities over 5, in transition metals' compounds, were typically 16% too high (12 crystals), and static ones from 20 to 40 were 16% off (20, mostly measured at room temperature)."}}, "run_times": {"this_property": ["r²SCAN DFPT Γ-point phonons, permittivity and Born charges with their ground state (16 atoms, 75 k-points, further k-points of its own for the field's response): 89 s on 16 vCPUs (Intel Xeon)."]}}